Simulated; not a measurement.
{"formula": "FeAsP", "space_group": "Pmn2_1", "property": "spontaneous polarisation and its reversal", "method": {"name": "r²SCAN, with a search for a non-polar structure from which the Berry phase could be followed, at 0 K", "program": "The DFT code, with our own scripts for that search", "known_error": "In our tests on eight crystals a second program repeated the reference's energy within about 4 meV per atom, but those references all had sound paths to their crystals, and lay less than 200 meV per atom above them."}, "notes": ["The reference was relaxed with its symmetry held, and is given with its own axes, origin and order of sites.", "Of three far references that were found, DFT was given only the one that a learned potential, PET-OMat, chose after relaxing each itself. No value here is the potential's.", "References were sought only in the crystal's primitive cell. An antipolar order that needs a larger cell wasn't tried, and could lie far lower, even below the crystal.", "The remaining notes are on the crystal's structure and ground state.", "r²SCAN puts the magnetic metals Cr, Fe and Co too low in energy beside many of their compounds, so one that has been made can seem unstable, most of all where that element is among its competing phases."], "caution": "Some of these results are doubtful; see the notes after them.", "values": {"spontaneous_polarisation_μC_per_cm2": null, "switching_barrier_upper_bound_meV_per_atom": null, "polar_well_depth_upper_bound_meV_per_atom": null, "ideal_switching_field_upper_bound_MV_per_cm": null, "reference_energy_above_the_crystal_meV_per_atom": 563, "reference_structure": {"space_group": "Pmma", "cell": {"a": 6.755, "b": 2.666, "c": 4.721}, "sites": [["Fe", "2e", 0.25, 0, 0.1755], ["As", "2f", 0.25, 0.5, 0.5942], ["P", "2b", 0, 0.5, 0]]}}, "structure": {"cell": {"a": 2.797, "b": 5.095, "c": 5.797}, "sites": [["Fe", "2a", 0, 0.2327, 0], ["As", "2a", 0, 0.4207, 0.3725], ["P", "2a", 0, 0.0697, 0.6404]], "relaxed_in": "r²SCAN", "starting_structure": "a calculated one from the Alexandria database"}, "ground_state": {"method": "r²SCAN", "program": "dft", "energy_above_hull_meV_per_atom": 31, "magnetic_order": "none"}, "notes_on_the_results": {"notes": ["No polarisation or barrier is given. The reference is a non-polar structure halfway to the reversed crystal, but it has no gap, or one under 0.15 eV, in r²SCAN (whose gaps are usually too narrow). Each atom is taken straight to a nearby place of its kind in the reversed copy, so routes on which a group turns far, and most on which layers slide, aren't tried.", "The reference lies so high that it says little of how firmly the crystal is polar, and no depth is given for the polar well.", "The search went on to far references, which take a large shear, or a shift of over 1.2 Å for some atom or 0.56 Å as a root mean square, but any that DFT was given couldn't be relaxed, or changed too far as it relaxed.", "The remaining notes are on the crystal's structure and ground state.", "At its size, the gap in r²SCAN is typically 20 to 40% too narrow, by our tests, and can be under half the real one."]}, "run_times": {"this_property": ["r²SCAN relaxation, 4 runs (6 atoms): from 26 s (224 k-points, 12 steps) to 51 s (216 k-points, 22 steps) on 4 vCPUs (Intel Xeon), summing to 2.3 min.", "r²SCAN relaxation, 4 runs (6 atoms): from 11 s (432 k-points, 7 steps) to 34 s (432 k-points, 9 steps) on 16 vCPUs (Intel Xeon), summing to 88 s.", "r²SCAN single point, 3 runs (6 atoms): from 21 s (1,040 k-points) to 31 s (972 k-points) on 4 vCPUs (Intel Xeon), summing to 78 s.", "The learned potential PET-OMat, screening of polarisation-switching paths (6 atoms, 3 paths): 20 s on 4 vCPUs (AMD EPYC).", "Together these used 39 vCPU-minutes."]}}